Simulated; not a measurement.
{"formula": "AlCrTiO6", "space_group": "P4_2nm", "property": "magnetocrystalline anisotropy and orbital moments", "method": {"name": "r²SCAN with spin–orbit coupling, by second variation with a local stand-in for r²SCAN's exchange–correlation kernel in the spins' response", "program": "dft", "known_error": "On 20 ferromagnetic metals in our tests, given their measured structures and orders, it had the measured easy direction for 15 and the anisotropy constant within a factor of two for 10, but another order can reverse its sign."}, "notes": ["These values belong to the calculated collinear order, which may well not be the real one, and another order would have others.", "The finest k-mesh has 1,728 points, with 102 empty bands and a smearing of 0.1 eV.", "An element's sites are numbered as they come in the structure.", "The remaining notes are on the crystal's structure and ground state.", "r²SCAN+U can choose the wrong magnetic order, or give one to a crystal that really has none."], "caution": "The crystal's structure or ground state is in some doubt; see the notes after the results.", "values": {"anisotropy_constant_MJ_per_m3": null}, "structure": {"cell": {"a": 4.441, "c": 8.698}, "sites": [["Al", "2a", 0, 0, 0], ["Cr", "2a", 0, 0, 0.3296], ["Ti", "2a", 0, 0, 0.6598], ["O", "4c", 0.1904, 0.1904, 0.17], ["O", "4c", 0.2004, 0.2004, 0.4987], ["O", "4c", 0.2077, 0.2077, 0.84]], "relaxed_in": "r²SCAN+U (U = 1 eV on Cr and 1.4 eV on Ti)", "starting_structure": "a calculated one from the Alexandria database"}, "ground_state": {"method": "r²SCAN+U", "program": "dft", "energy_above_hull_meV_per_atom": 99, "magnetic_order": "ferromagnetic", "kind_of_order_is_decided_in_this_method": false}, "notes_on_the_results": {"notes": ["None of the figures below is given as a value, since it is an oxide or a halide that comes out as a metal, which is often false and then spoils the anisotropy.", "Spin–orbit coupling is added to the collinear state by second variation. In r²SCAN the spin moments within atomic spheres are Cr 1.05, O1 −0.04, O3 −0.08 μB. This calculation leaves out the U, so its moments and gap differ from the ground state's. The net spin moment gives μ₀M = 0.14 T.", "The easy axis comes out as c. Spins at right angles to it, along a, cost 0.0003 meV per magnetic atom more, so K = 0.0006 MJ/m³, to within about 0.0004 from the k-points and their smearing.", "Orbital moments within atomic spheres, in second variation, with the spins along c and then along a, and positive where parallel to the atom's spin: Cr −0.020 and −0.018 μB.", "The remaining notes are on the crystal's structure and ground state.", "The magnetic order is undecided, since the lowest states are too close to rank with confidence.", "The crystal comes out as a metal with its U, which suits insulators: a U favours moments, and an order of charges or orbitals that would open a gap can be missed."]}, "run_times": {"this_property": ["r²SCAN single point with force-theorem magnetic anisotropy, 2 runs (18 atoms, 216 k-points, spin-polarised): 51 s and 1.9 min (1,728-point k-mesh for the non-self-consistent bands) on 16 vCPUs (AMD EPYC).", "pymatgen, Ewald sums of magnetic dipoles: 1 s on 4 vCPUs (AMD EPYC).", "Together these used 44 vCPU-minutes."]}}